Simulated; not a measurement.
{"formula": "MgTe", "space_group": "R-3m", "property": "spin–orbit splittings at the band edges", "method": {"name": "r²SCAN with spin–orbit coupling", "program": "dft", "known_error": "In our tests on 11 semiconductors with no atom heavier than tellurium, r²SCAN's split-off energies were typically 5% under the measured ones (in Carrier and Wei, arXiv:cond-mat/0403409), while its gaps are usually too narrow, and its spin splittings have had only one test against measurement (Sakano et al., arXiv:1205.3005)."}, "notes": ["The bands, and so the gap, were made self-consistent with spin–orbit coupling, with no atom moved.", "The crystal has an inversion, which with time reversal keeps every level twofold, so no band's spins are split.", "Coordinates of k are in the reciprocal axes of the conventional cell.", "The remaining notes are on the crystal's structure and ground state.", "The gap in r²SCAN+rVV10 is typically 20 to 30% too narrow, by our tests."], "caution": "The crystal's structure or ground state is in some doubt; see the notes after the results.", "structure": {"cell": {"a": 4.628, "c": 23.667}, "sites": [["Mg", "6c", 0, 0, 0.2113], ["Te", "6c", 0, 0, 0.0892]], "relaxed_in": "r²SCAN+rVV10", "starting_structure": "a calculated one from the Alexandria database"}, "values": {"r²SCAN_gap_without_the_coupling_eV": 3.02, "r²SCAN_gap_with_the_coupling_eV": 2.92, "valence_top_at": "near k = (0.13, 0, 0)", "conduction_bottom_at": "near k = (0, 0.51, 0.15)", "valence_spin_splitting_meV": 0, "valence_spin_splitting_coefficient_α_eV_Å": 0, "conduction_spin_splitting_meV": 0, "conduction_spin_splitting_coefficient_α_eV_Å": 0}, "measured": ["Measured on MgTe (phase not stated): band gap 3.49 eV."], "ground_state": {"method": "r²SCAN+rVV10", "program": "dft", "energy_above_hull_meV_per_atom": 93, "magnetic_order": "none"}, "notes_on_the_results": {"notes": ["Without the coupling, neither edge is a threefold level that lies clear of the other bands, so no split-off energy is given.", "The remaining notes are on the crystal's structure and ground state.", "The crystal lies 93 meV per atom above another structure of this formula, a measured one (COD 1538744) in space group P6_3mc."]}, "run_times": {"this_property": ["r²SCAN single point, 2 runs (4 atoms): 5 s (64 k-points) and 6 s (256 k-points) on 4 vCPUs (AMD EPYC).", "r²SCAN single point with band energies, 3 runs (4 atoms, 64 k-points): from 5 s (bands at 28 k-points) to 6 s (bands at 50 k-points) on 4 vCPUs (AMD EPYC), summing to 16 s.", "r²SCAN+SOC single point with band energies (4 atoms, 64 k-points, with a search for the band edges over many further k-points): 6 s on 16 vCPUs (AMD EPYC).", "Together these used 3.4 vCPU-minutes."]}}